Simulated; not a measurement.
{"formula": "RbKZn2Sb2", "space_group": "P-3m1", "property": "band gap", "method": {"name": "HSE06, without phonons or spin–orbit coupling, but for the values that name the coupling", "program": "dft", "known_error": "In our tests on 150 semiconductors to which it gave 1 to 4 eV, HSE06 missed the measured gap by 0.3 eV on average, and was up to about 1 eV too narrow in ionic ones."}, "notes": ["The change that spin–orbit coupling makes to the gap is from HSE06 made self-consistent with it.", "In our tests on 16 gaps under 4 eV, HSE06 with the coupling was 0.2 eV narrower than measured on average, and it can be 1 eV narrower in an ionic crystal."], "structure": {"cell": {"a": 4.519, "c": 10.738}, "sites": [["Rb", "1a", 0, 0, 0], ["K", "1b", 0, 0, 0.5], ["Zn", "2d", "1/3", "2/3", 0.2605], ["Sb", "2d", "1/3", "2/3", 0.7417]], "relaxed_in": "r²SCAN+rVV10", "starting_structure": "a calculated one from the Open Quantum Materials Database"}, "values": {"band_gap_eV": 1.34, "gap_type": "direct", "valence_top_at": "Γ", "conduction_bottom_at": "Γ", "least_direct_gap_eV": 1.34, "band_gap_with_spin_orbit_eV": 1.12, "least_direct_gap_with_spin_orbit_eV": 1.12}, "ground_state": {"method": "r²SCAN+rVV10", "program": "dft", "energy_above_hull_meV_per_atom": 0, "band_gap_eV": 1.0, "band_gap_with_spin_orbit_eV": 0.82, "magnetic_order": "none"}, "run_times": {"this_property": ["HSE06 single point, 2 runs (6 atoms): 5 s (36 k-points) and 11 s (72 k-points) on 16 vCPUs (AMD EPYC).", "HSE06+SOC single point (6 atoms, 36 k-points): 33 s on 16 vCPUs (AMD EPYC).", "Together these used 13 vCPU-minutes."]}}